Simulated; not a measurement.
{"formula": "YNiCu2", "space_group": "Cmcm", "property": "plasma frequency and Fermi velocity", "method": {"name": "r²SCAN", "program": "The DFT code and BoltzTraP2 26.3.1", "known_error": "In our tests on 28 metals, its plasma frequencies missed the measured ones by 13% in the median and were mostly too high, most of all in the magnets Fe and FeSn, at 1.7 and 2.6 times the measured."}, "notes": ["BoltzTraP2 interpolated the bands from 283 irreducible k-points. The sums over the Fermi surface are at 300 K, without spin–orbit coupling. The plasma frequency is Drude's, unscreened. All electrons are taken to have one mean free path λ, which isn't calculated. Correlations that make electrons heavier are left out."], "values": {"plasma_frequency_eV": 3.89, "rms_fermi_velocity_1e5_m_per_s": 4.46, "resistivity_times_mean_free_path_1e-16_ohm_m2": 15.4, "lowest_plasma_frequency_eV": 2.34, "highest_plasma_frequency_eV": 4.49, "resistivity_times_mean_free_path_along_best_axis_1e-16_ohm_m2": 11.8, "resistivity_times_mean_free_path_along_worst_axis_1e-16_ohm_m2": 34.9}, "structure": {"cell": {"a": 3.99, "b": 9.236, "c": 6.714}, "sites": [["Y", "4c", 0, 0.073, 0.25], ["Ni", "4c", 0, 0.7858, 0.25], ["Cu", "8f", 0, 0.3584, 0.0605]], "relaxed_in": "r²SCAN", "starting_structure": "a calculated one from the Alexandria database"}, "ground_state": {"method": "r²SCAN", "program": "dft", "energy_above_hull_meV_per_atom": 42, "magnetic_order": "none"}, "notes_on_the_results": {"notes": ["The plasma frequency is 4.49 eV along c, 4.45 along a and 2.34 along b, with a root mean square of 3.89. On their own k-mesh, these sums have 0.45 states per eV and atom at the Fermi level.", "The resistivity times λ is 11.8 × 10⁻¹⁶ Ω m² along a, 12.2 along c and 34.9 along b, with a harmonic mean of 15.4."]}, "run_times": {"this_property": ["r²SCAN single point with band energies (8 atoms, 400 k-points, bands at 120 k-points): 21 s on 4 vCPUs (AMD EPYC).", "r²SCAN single point with band energies, 2 runs (8 atoms, 400 k-points): 12 s (bands at 320 k-points) and 14 s (bands at 283 k-points) on 16 vCPUs (AMD EPYC).", "BoltzTraP2, band interpolation and Boltzmann transport, 2 runs (8 atoms, 6 bands): 3 s (120 irreducible k-points) and 3 s (283 irreducible k-points) on 4 vCPUs (Intel Xeon).", "Together these used 8.7 vCPU-minutes."]}}